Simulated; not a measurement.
{"formula": "MgSiO3", "space_group": "C2/c", "property": "point defect", "of": {"defect": "Li on Mg's site", "site": ["Mg", "4e", 0, 0.7286, 0.25]}, "method": {"name": "DD-RSH-CAM supercell at one k-point, with the atoms held where r²SCAN left them after a search in PBEsol, and corrected for its size", "program": "VASP 6.6.1, with our DFT code for the band gap and the permittivities, and pydefect 0.10.1 for the correction", "known_error": "Four deep acceptors' levels were 0.4 to 1.2 eV deeper than measured."}, "notes": ["Charges from +1 to −1 were calculated, in a supercell of 80 atoms whose images lie 9.6 Å apart. There, at one mean-value k-point, away from Γ, VASP relaxed nine defect structures with PBEsol, and then, with r²SCAN, the best at each charge that the defect held. A relaxation stops, often at its first step in the second functional, once it is predicted to gain under 4 meV more in the first or 8 meV in the second, and that gain is counted. One that runs out of steps may have up to 50 meV left. The size correction (after Kumagai and Oba) uses a static permittivity of 6.1 to 8.3 by axis. Of two sites it is on the one that is lowest at a charge of −1, by 0.21 eV in PBEsol. Its other charges were started only there, and on another site its levels may differ.", "Only the nearest neighbours are listed, so longer bonds may be left out.", "In our tests on nine oxides of Zn, Cd or main-group metals, DD-RSH-CAM's gap was always wider than the measured one, by 0.7 eV on average. So this gap may be too wide, and levels may lie nearer one edge or both than is given.", "The remaining notes are on the crystal's structure and ground state.", "A real form can lie above another if it is made at high pressure or temperature. DFT can also misrank two forms, as r²SCAN puts rutile above anatase, and hcp Co above bcc.", "The gap in r²SCAN is typically 20 to 30% too narrow, by our tests."], "caution": "Some of these results are doubtful; see the notes after them.", "values": {"host_band_gap_eV": 8.99, "stable_charges": [0, -1], "further_charges_may_be_stable": true, "transition_levels": [{"charges": "0/-1", "above_valence_band_eV": 2.68, "below_conduction_band_eV": 6.31}]}, "structure": {"cell": {"a": 9.39, "b": 8.818, "c": 4.993, "beta": 102.45}, "sites": [["Mg", "4e", 0, 0.0958, 0.25], ["Mg", "4e", 0, 0.7286, 0.25], ["Si", "8f", 0.2017, 0.4095, 0.2853], ["O", "8f", 0.1211, 0.2656, 0.1322], ["O", "8f", 0.1218, 0.0916, 0.6408], ["O", "8f", 0.1469, 0.4419, 0.5785]], "relaxed_in": "r²SCAN", "starting_structure": "a calculated one from the Materials Project"}, "ground_state": {"method": "r²SCAN", "program": "our DFT code", "energy_above_hull_meV_per_atom": 9, "magnetic_order": "none"}, "notes_on_the_results": {"notes": ["VASP then ran DD-RSH-CAM on three of the defect's structures and on the perfect cell, with the atoms held. Those are the states that were stable in r²SCAN or might become so, and the hybrid hasn't tested any other charge. The valence-band top is the perfect cell's highest level, moved by r²SCAN's step from its k-point to the true top, and the gap of 9.0 eV is DD-RSH-CAM's by our DFT code. DD-RSH-CAM's share of exact exchange falls from 100% at short range to 36% at long range, which is the inverse of the crystal's electronic permittivity, and is half way between at 0.3 Å.", "As the Fermi level rises through the gap, the defect's charge goes from 0 to −1. (0/−1) lies 2.68 eV above the valence-band top and 6.31 eV below the conduction-band bottom. No positive state was found to be stable in the gap (but no starting structure put a second hole into the first one's distortion).", "Counting from the valence-band top, the study from r²SCAN's energies, in HSE06's gap of 6.6 eV, has (0/−1) at 1.83 eV. That puts (0/−1) 4.81 eV below HSE06's conduction-band bottom. That study's energy at a charge of 0 isn't plain r²SCAN's, whose self-interaction tends to spread a carrier. The trapped hole's energy is taken from its orbital, as calculated in the same structure without that carrier.", "At a charge of −1, it has 6 O at 2.02 to 2.48 Å, where Mg had 6 O at 2.00 to 2.33 Å. At a charge of 0, with one unpaired electron and 82% of the atoms' spin on one O, it has 6 O at 1.95 to 2.49 Å, where Mg had 6 O at 2.00 to 2.33 Å.", "At a charge of 0, DD-RSH-CAM leaves a force of 1.2 eV/Å, net of any in the perfect cell, on an atom, so that state might gain up to some tenths of an eV by relaxing. With self-interaction taken out, the study in r²SCAN traps a hole 1.83 eV from the valence-band top, at a charge of 0. Methods can differ by half an eV or more on such a carrier, even on one structure.", "The remaining notes are on the crystal's structure and ground state.", "The crystal lies 9 meV per atom above another structure of this formula, a measured one (COD 1548551) in space group P2_1/c."]}, "run_times": {"this_property": ["Our DFT code, r²SCAN DFPT permittivity and Born charges with their ground state (20 atoms, 48 k-points, further k-points of its own for the field's response): 8 s on 16 vCPUs (AMD EPYC).", "Our DFT code, RPA@r²SCAN dielectric matrix at one q-point with its ground state (20 atoms, 2 k-points, 842 empty bands, 150 eV screening cutoff): 16 s on 16 vCPUs (AMD EPYC).", "Our DFT code, DD-RSH-CAM single point (20 atoms, 36 k-points): 36 s on 16 vCPUs (AMD EPYC).", "Our DFT code, DD-RSH-CAM's screened stand-in single point with band energies (20 atoms, 36 k-points, bands at 1 k-point): 83 s on 16 vCPUs (AMD EPYC).", "Our DFT code, r²SCAN single point (20 atoms, 48 k-points): 9 s on 4 vCPUs (AMD EPYC).", "Our DFT code, HSE06 single point with band energies (20 atoms, 36 k-points, bands at 1 k-point): 38 s on 16 vCPUs (AMD EPYC).", "Our DFT code, r²SCAN single point with band energies (20 atoms, 90 k-points, bands at 4 k-points): 12 s on 4 vCPUs (AMD EPYC).", "Our DFT code, r²SCAN DFPT Γ-point phonons, permittivity and Born charges with their ground state (20 atoms, 48 k-points, further k-points of its own for the field's response): 43 s on 16 vCPUs (AMD EPYC).", "pydefect, finite-size charge corrections, 17 runs: 2 to 5 s each on 4 vCPUs, summing to 51 s.", "Its runs, timed or not, include those on the perfect crystal, and the semilocal search for the defect's structures."]}}